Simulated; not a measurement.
{"formula": "Rb3Nb2AsSe11", "space_group": "Cc", "property": "relaxed structure and ground state", "method": {"name": "vdW-DF-cx", "program": "VASP 6.6.1", "in_general": "The crystal is relaxed with density functional theory in VASP, a plane-wave PAW code, using vdW-DF-cx, a nonlocal van der Waals functional, with spin. DFT starts from a learned potential's guess (PET-MAD or PET-OMat) where that lies near the starting structure, and from the starting structure too where the guess goes far. A few collinear magnetic orders are tried wherever a moment survives, and the relaxation keeps the starting symmetry unless such an order lowers it. All this is at 0 K, for perfectly ordered crystals, without zero-point energy, spin–orbit coupling or a Hubbard U. VASP gives the energies, forces and stresses, and our own optimiser moves the atoms and the cell, with the stress corrected for the finite cutoff."}, "values": {"volume_Å3_per_atom": 28.59, "density_g_per_cm3": 4.73, "formation_energy_eV_per_atom": -0.742, "band_gap_eV": 1.08, "least_direct_gap_eV": 1.17, "magnetic_order": "none"}, "structure": {"cell": {"a": 14.953, "b": 13.231, "c": 9.948, "beta": 98.98}, "sites": [["Rb", "4a", 0, 0.0705, 0], ["Rb", "4a", 0.1103, 0.4207, 0.7577], ["Rb", "4a", 0.2489, 0.0736, 0.6638], ["Nb", "4a", 0.1997, 0.229, 0.2706], ["Nb", "4a", 0.3804, 0.3003, 0.0817], ["As", "4a", 0.4654, 0.1655, 0.8108], ["Se", "4a", 0.034, 0.1667, 0.6656], ["Se", "4a", 0.0857, 0.3131, 0.0809], ["Se", "4a", 0.1166, 0.3414, 0.4324], ["Se", "4a", 0.1283, 0.0797, 0.3303], ["Se", "4a", 0.2048, 0.2083, 0.0089], ["Se", "4a", 0.293, 0.468, 0.0255], ["Se", "4a", 0.3036, 0.4061, 0.2525], ["Se", "4a", 0.3293, 0.253, 0.4782], ["Se", "4a", 0.3691, 0.1628, 0.2849], ["Se", "4a", 0.3951, 0.3284, 0.823], ["Se", "4a", 0.3881, 0.1057, 0.0013]], "relaxed_in": "vdW-DF-cx", "starting_structure": "a measured one from the Crystallography Open Database", "before_relaxation": {"space_group": "Cc", "cell": {"a": 15.111, "b": 13.242, "c": 10.041, "beta": 99.77}, "sites": [["Rb", "4a", 0, 0.0679, 0], ["Rb", "4a", 0.1149, 0.4234, 0.7541], ["Rb", "4a", 0.2502, 0.0785, 0.6734], ["Nb", "4a", 0.2013, 0.2259, 0.2726], ["Nb", "4a", 0.3851, 0.2929, 0.0881], ["As", "4a", 0.4683, 0.157, 0.822], ["Se", "4a", 0.0344, 0.1689, 0.6731], ["Se", "4a", 0.0906, 0.3072, 0.0764], ["Se", "4a", 0.1208, 0.3407, 0.4305], ["Se", "4a", 0.131, 0.0796, 0.3308], ["Se", "4a", 0.2054, 0.2043, 0.0143], ["Se", "4a", 0.2986, 0.4602, 0.025], ["Se", "4a", 0.3064, 0.4039, 0.2467], ["Se", "4a", 0.3319, 0.2492, 0.4788], ["Se", "4a", 0.3697, 0.1599, 0.2932], ["Se", "4a", 0.3976, 0.3171, 0.8299], ["Se", "4a", 0.4001, 0.0993, 0.0108]]}}, "measured": ["Measured at an unlisted temperature: a = 15.111 Å, b = 13.242 Å, c = 10.041 Å and β = 99.77° (Do and Kanatzidis, Journal of Alloys and Compounds 381, 41, 2004; COD 1536471). The relaxed volume is 1.8% smaller. In the measured cell, the relaxed fractional coordinates put every atom within 0.17 Å of its measured place. One Se atom's nearest Se in the measured crystal lies at 2.37 Å, and in the relaxed one those two lie 2.45 Å apart. Either the calculation or the measurement may be at fault, since published coordinates are often much less sure than the cell."], "notes_on_the_results": {"notes": ["Relaxed Rb₃Nb₂AsSe₁₁: space group Cc, 34 atoms in the primitive cell, 28.59 Å³ per atom, 4.73 g/cm³", "Neighbours: Rb1 has 11 Se at 3.39 to 4.02 Å [1 more Se at 4.42 Å]. Rb2 has 11 Se at 3.42 to 4.12 Å and 1 As at 3.98 Å [1 more Se at 4.38 Å]. Rb3 has 9 Se at 3.32 to 4.05 Å and 1 As at 3.55 Å [1 more Se at 4.19 Å]. Nb1 has 7 Se at 2.36 to 2.83 Å [distorted NbSe₇ pentagonal bipyramid]. Nb2 has 7 Se at 2.36 to 2.88 Å [distorted NbSe₇ pentagonal bipyramid]. As has 3 Se (1 at 2.39, 1 at 2.41 and 1 at 2.50 Å) and 2 Rb at 3.55 and 3.98 Å. Se1 and Se4 have 1 Nb at 2.36 Å and 4 Rb at 3.32 to 3.67 Å. Se2 has 1 Se at 2.45 Å, 1 Nb at 2.59 Å (Se–Se–Nb 63°) and 3 Rb (1 at 3.50, 1 at 3.59 and 1 at 3.93 Å). Se3 has 1 As at 2.39 Å, 1 Nb at 2.64 Å (As–Se–Nb 100°) and 2 Rb at 3.42 and 3.59 Å. Se5 has 1 Se at 2.45 Å, 2 Nb at 2.63 and 2.88 Å and 4 Rb at 3.55 to 4.05 Å. Se6 has 1 Se at 2.38 Å, 1 Nb at 2.59 Å (Se–Se–Nb 63°) and 3 Rb (1 at 3.42, 1 at 3.56 and 1 at 4.12 Å). Se7 has 1 Se at 2.38 Å, 2 Nb at 2.60 and 2.83 Å and 2 Rb at 3.54 and 3.69 Å. Se8 has 1 Se at 2.41 Å, 1 Nb at 2.62 Å (Se–Se–Nb 64°) and 2 Rb at 3.34 and 3.44 Å. Se9 has 2 Se at 2.41 and 2.98 Å, 2 Nb at 2.66 and 2.74 Å and 2 Rb at 3.71 and 3.82 Å. Se10 has 1 As at 2.41 Å, 1 Nb at 2.64 Å (As–Se–Nb 92°) and 2 Rb at 3.87 and 4.02 Å. Se11 has 1 As at 2.50 Å, 1 Nb at 2.70 Å, 1 Se at 2.98 Å and 3 Rb (2 at 3.69 and 1 at 3.88 Å). The shortest Nb–Nb distance is 3.65 Å.", "Formation energy: −0.742 eV per atom, from bcc Rb (space group Im-3m), bcc Nb (space group Im-3m), grey As (space group R-3m) and trigonal Se (space group P3_121).", "Magnetism: no moments survive from a start with parallel spins.", "Band gap (vdW-DF-cx): 1.08 eV, indirect, from Γ to a point near k = (0.87, 0.07, −0.53). The least direct gap is 1.17 eV, at a point near k = (0.74, 0, −0.56). Here k is in the reciprocal axes of the conventional cell."]}, "run_times": {"this_calculation": ["The learned potential PET-MAD, first guess at the structure, which DFT may not use (34 atoms): 11 s on 4 vCPUs (AMD EPYC).", "VASP, vdW-DF-cx single point, 2 runs (34 atoms): 4.8 min (9 k-points, spin-polarised, light settings) and 6.3 min (24 k-points) on 32 vCPUs (Intel Xeon).", "The learned potential PET-OMat, finite-difference Hessian to precondition DFT's relaxation (34 atoms): 15 s on 4 vCPUs (Intel Xeon).", "VASP, vdW-DF-cx relaxation (34 atoms, 9 k-points, 6 steps): 16 min on 32 vCPUs (Intel Xeon).", "VASP, vdW-DF-cx single point with band energies (34 atoms, 12 k-points, bands at 110 k-points): 32 min on 32 vCPUs (Intel Xeon).", "Together these used 31 vCPU-hours."]}}